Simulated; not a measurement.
{"formula": "Sc8CoPt2", "space_group": "C2/m", "property": "orbital make-up of the electronic states", "method": {"name": "r²SCAN, with Löwdin's projections of the states", "program": "our DFT code", "known_error": "In our tests on 61 crystals, our DFT code and VASP agreed within 0.05 eV on a centre and 1 point on a share nine times in ten, but another choice of orbitals often changes a share by 10 to 60% of itself, and typically moves a centre by 0.1 eV, or by 0.3 for an early metal's d and 0.7 for a metal's p."}, "notes": ["Our DFT code projects the states on free atoms' orbitals, made orthogonal by Löwdin's method, and our own script averages over energy, so counts and shares are approximate.", "A shell's centre is the mean energy of the middle 80% of its filled states, over all its element's atoms, and its marks are the means around their 10% and 90% points. Its count includes its share of the bonds, so a formally empty shell has one too.", "Energies are from the Fermi level, and states are counted down to −12 eV, or −17 for Sc 3d. A shell may have gaps between its marks, so its centre is a mean and needn't be a level. Weight in a distant band can pull a mark far out, and the centre too.", "Densities of states are of both spins, and are converged to about 5%, except beside narrow peaks and in dips. Those at the Fermi level are averaged over about 0.1 eV, so beside a steep edge they take in its tail.", "The rest of the states lies in shells that aren't named, such as most elements' outer s, or in no orbital, as between the atoms. Most metals' empty p shells aren't projected on, so their neighbours' counts and shares take in part of that weight.", "The d shell of Sc is wide enough to take in part of the neighbours' states, so its weight in the filled states and at the Fermi level can be too high.", "These states are calculated without spin–orbit coupling, which would split Pt 5d.", "The remaining notes are on the crystal's structure and ground state.", "r²SCAN puts the magnetic metals Cr, Fe and Co too low in energy beside many of their compounds, so one that has been made can seem unstable, most of all where that element is among its competing phases.", "r²SCAN can give a metal moments that are too large, or that the real one lacks, and can choose the wrong order."], "structure": {"cell": {"a": 15.87, "b": 4.69, "c": 6.348, "beta": 109.28}, "sites": [["Sc", "4i", 0.0976, 0, 0.4406], ["Sc", "4i", 0.163, 0, 0.9561], ["Sc", "4i", 0.3015, 0, 0.7081], ["Sc", "4i", 0.4726, 0, 0.2087], ["Co", "2a", 0, 0, 0], ["Pt", "4i", 0.3181, 0, 0.3064]], "relaxed_in": "r²SCAN", "starting_structure": "a guess, made by putting other elements into another crystal's structure, and relaxing or resizing it with learned potentials"}, "values": {"filled_shells": {"Sc 3d": {"electrons_per_atom": 1.9, "centre_eV": -1.46, "lower_mark_eV": -3.9, "upper_mark_eV": -0.2}, "Co 3d": {"electrons_per_atom": 7.9, "centre_eV": -1.96, "lower_mark_eV": -2.7, "upper_mark_eV": -1.1}, "Pt 5d": {"electrons_per_atom": 8.9, "centre_eV": -3.75, "lower_mark_eV": -4.1, "upper_mark_eV": -3.2}}, "states_at_the_fermi_level_per_eV_per_atom": 0.81, "mean_states_per_eV_per_atom_in_ranges_from_the_fermi_level": {"−1.5 to 0 eV": 0.86, "−0.3 to 0 eV": 1.21, "0 to 0.3 eV": 0.5, "0 to 1.5 eV": 1.15}, "shares_at_the_fermi_level_percent": {"Sc 3d": 70, "Pt 5d": 3, "Co 3d": 2, "the rest": 25}, "states_at_the_fermi_level_per_eV_per_atom_of_its_element": {"Sc 3d": 0.78, "Co 3d": 0.2, "Pt 5d": 0.12}}, "ground_state": {"method": "r²SCAN", "program": "our DFT code", "energy_above_hull_meV_per_atom": 5, "magnetic_order": "ferrimagnetic"}, "notes_on_the_results": {"notes": ["Within 1.5 eV of the Fermi level the density of states, per eV and atom and averaged over about 0.1 eV, is highest (2.13) at +1.35 eV. Within 1.5 eV of the Fermi level it is lowest (0.43) at +0.25 eV."]}, "run_times": {"this_property": ["Our DFT code, r²SCAN single point with density of states (11 atoms, 384 k-points, 2,475-point k-mesh for the density of states, spin-polarised): 2.8 min on 16 vCPUs (AMD EPYC)."]}}